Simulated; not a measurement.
{"defect": "a dangling bond on Si, backed by three Si", "passivant": "OH", "place": "1.4 Å into the Si from interface 1, Si(001) under nitrided SiO₂", "stack": "nitrided SiO₂ on Si(001)", "series": ["one dangling bond's passivants (at H133, a dangling bond on Si, backed by three Si) in a stack of nitrided SiO₂ on Si(001), by the passivant", "OH on the dangling bonds in a stack of nitrided SiO₂ on Si(001)"], "model": "The clean cell has 262 atoms and is 12.2 × 12.2 Å in the plane. It repeats 18 Å of Si and 12 Å of amorphous SiO₂, with no vacuum. In the plane the Si has r²SCAN's lattice constant (a = 5.444 Å). The film is one small, fully bonded network of about 2.3 g/cm³, which stands in for the glass. It has six N atoms near interface 1 and three near interface 2, but its band edges and permittivity are taken as the pure oxide's. The channel's atoms with one, two and three bonds to O or N number 4, 4 and 2 at interface 1, and 4, 6 and 1 at interface 2. The cell is one of 48 networks that were annealed by switching bonds under a model of springs, with five H atoms on chosen sorts of site. The learned potential PET-MAD relaxed the lowest, and r²SCAN chose among eight for a low energy, a clean gap, a small field in the channel and a usual density. The cell was aged until 47 anneals and pushes with PET-MAD proposed nothing that r²SCAN put 0.01 eV lower. r²SCAN then relaxed its atoms and its period. A real interface has many local structures, and this is only one.", "method": "Plane-wave PAW DFT in our DFT code, with waves that fade out about a cutoff of 510 eV and end at 561, the one k-point (¼, ¼, ¼) and 0.01 eV of Gaussian smearing. The meta-GGA r²SCAN and the screened hybrid HSE06 each relaxed all the atoms, at a fixed lattice. The learned potential PET-MAD, which knows no charge, relaxed 11 starts of the bare defect and 50 with the passivant, and proposed their forms. Rough neutral single points, and then the relaxed states' orbitals, suggested which charges could be stable with the Fermi level between about -1.6 and 2.7 eV on HSE06's scale below. No charge past ±4 was tried, nor past ±2 in a cell that differs from the clean one only by an O atom or an added H. r²SCAN relaxed the likeliest forms, and any that were built by rule, with the charge +1, 0 or −1 when bare and 0 with the passivant. In each charge that the passivated one held, it also relaxed any new form among the lowest two that another learned potential found from those forms and 32 or more distortions. For the passivated defect that search had two rounds, whose starts and forms are counted together, repeats included. The second had more and other distortions, and handed up to twice as many forms to r²SCAN. HSE06 relaxed the lowest of them, and further starts. Each charge's lowest state was then solved again with a free spin and a search for lower electronic states. A charge counts only if it stays at the defect, and its periodic images are removed by this study's own solution of Komsa and Pasquarello's model for layered dielectrics. The single points are only of the charges that HSE06 holds. So small a cell can't show a shallow level. A layer's band edges are calculated apart, in the same functional on a k-mesh, and lined up by the potential at its inner atoms. They are the bulk material's, and lack a thin layer's confinement, though a monolayer's are those of the lone sheet. A crystal's have r²SCAN's shift from spin–orbit coupling, which nothing else has, and a glass's lie in the tails of its bands. No energy has vibrations or temperature.", "known_errors": "Against 10 measured activation energies of H₂'s reaction with dangling bonds and of the H's loss, with zero-point terms, HSE06 was 0.35 eV off on average (16% of their size). That missed our marks, but beat predicting no change between like cases. The others' mean misses were: HISS 0.36 eV (17%), r²SCAN 0.39 eV (18%). At the Si and Ge of a channel, its barriers counted from H₂ in the gas were on average 0.33 eV too low (21%), and its energies to free an H atom 0.48 eV too high (18%). Some of the measured barriers count from H₂ dissolved in the oxide, which could move that first error by 0.1 eV (6%) either way. Those are all in Si, SiGe, SiC or SiO₂, and no other material's, passivant's or step's energy was checked. r²SCAN's anharmonic X–H stretches were on average 2.6% from 12 measured ones, some of them on free surfaces. That failed our check, as it did no better between like cases than predicting no change. Against 10 measured levels of dangling bonds at Si and SiC under SiO₂, HSE06 was 0.58 eV off on average (28% of the gap). That failed our check, as it did no better between like cases than predicting no change. On Si its +1/0 levels were on average 0.31 eV too low (28%), and its 0/−1 levels 0.13 eV too high (12%). On SiC those of a C adatom over a second-layer C, which may not be the measured centre, were 2.01 eV too high (62%). Against 46 measured levels of main-group defects in bulk crystals, placed in the middle of such stacks' channels, HSE06 gave a value for 43, and was 0.13 eV off on average (7% of the gap). That missed our marks, but beat predicting no change between like cases. Against 24 measured levels of transition metals placed likewise, HSE06 was 0.18 eV off on average (13% of the gap). That passed our check. Against 9 measured levels in insulators, which are less surely assigned, HSE06 gave a value for 7, and was 0.54 eV off on average (8% of the insulator's calculated gap), mostly too low. That missed our marks, but beat predicting no change between like cases. Against 36 measured valence offsets at insulators, HSE06 was 0.73 eV off on average (36% of their size), mostly too low. That missed our marks, but beat predicting no change between like cases. HSE06's isotropic hyperfine couplings were a median of 22% from 9 measured ones. That missed our marks, but beat predicting no change between like cases. A 4×4 k-mesh moved r²SCAN's formation energies of seven defects by up to 0.03 eV (about 1%) in a stack on Si that is 12 Å wide, and a Si vacancy's by 0.18 eV (about 5%) in one of 11 Å. The search for forms had one round unless the method says two, and it can miss a lower one, above all in a glass. After one round, a harder search put some charge over 0.1 eV lower in r²SCAN in 18 of 70 random defects, by 0.55 eV on average (19% of those formation energies) and up to 1.3. After two, a third round did so in 8 of 50 others, by 0.47 eV on average (23% of those formation energies) and up to 1.0. A state with fewer than two unpaired electrons had our DFT code's light search for lower electronic states, and its standard one lowered none of 180 such states. In 139 defects, VASP's r²SCAN levels on the same structures differed by 0.02 eV on average (0.8% of the first layer's HSE06 gap). In 73 cases drawn at random, a wider search from another seed found a passivated form over 0.1 eV lower in r²SCAN for 21, by up to 3.44 eV (74% of its binding energy). In 69 cases, VASP's r²SCAN binding energy on the same structures differed by 0.03 eV on average (0.5%).", "notes": ["The stack was built round an H atom at this site, so a larger passivant may have less room than one that was there as the insulator grew.", "In each charge the search preferred forms in which the passivant stays as a cap on that atom. One with other bonds can be lower.", "Bare: At a level outside the gap of Si, one of the two charges would in time give its carrier to those bands. It stays at the defect here, since this thin cell's gap is wider or its own atoms hold it.", "With the passivant: No other charge was run, as no form had an orbital at the defect that could take one in that range. This cell can't show a shallow level.", "With the passivant: In charge 0 it lies 0.1 Å into the Si from interface 1, Si(001) under nitrided SiO₂."], "conventions": "Edges, levels and orbitals count from each functional's own valence edge of Si, where that layer comes nearest to the bare defect. A built-in field makes that edge vary with depth, which moves any energy that changes the charge. A binding energy is what it takes to remove the passivant, and a reaction energy is negative where passivation gives energy off. An energy at an edge or at mid-gap has the Fermi level there in Si, and each defect in its lowest held charge. Atoms keep their numbers in the clean stack, added ones follow those, and z runs across the layers. Each near atom is at its periodic image nearest the defect, so a bond may cross the cell's edge. An IAO charge is an atom's charge in our DFT code's intrinsic atomic orbitals.", "band_edges_eV": {"HSE06": {"Si": {"valence": 0.0, "conduction": 1.13}, "amorphous SiO₂": {"valence": -3.81, "conduction": 3.66}}, "HISS": {"Si": {"valence": 0.0, "conduction": 1.41}, "amorphous SiO₂": {"valence": -4.31, "conduction": 4.23}}, "TASK": {"Si": {"valence": 0.0, "conduction": 1.0}, "amorphous SiO₂": {"valence": -3.62, "conduction": 4.88}}, "r²SCAN": {"Si": {"valence": 0.0, "conduction": 0.76}, "amorphous SiO₂": {"valence": -3.22, "conduction": 3.14}}, "G₀W₀ from HSE06, in the bulk crystal, on HSE06's scale, with no like correction to the defect's levels": {"known_error": "G₀W₀'s edges aren't shown to be better than the hybrids'. It has no vertex terms or vibrations, its gap of Si is 1.41 eV, or 26% over the 1.12 measured at room temperature, and a start from r²SCAN made seven crystals' gaps 6 to 15% narrower.", "Si": {"valence": -0.55, "conduction": 0.86}}}, "binding_energy_eV": {"against a free OH radical": {"with both in charge 0": {"HSE06": 4.65, "HISS": 4.72, "r²SCAN": 4.71}, "at the valence edge": {"HSE06": 4.65, "HISS": 4.69, "r²SCAN": 4.71}, "at mid-gap": {"HSE06": 4.65, "HISS": 4.72, "r²SCAN": 4.71}, "at the conduction edge": {"HSE06": 4.34, "HISS": 4.47, "r²SCAN": 4.52}}}, "reaction_energy_at_mid-gap_eV": {"exchanging atoms with O₂ molecules and H₂ molecules": {"HSE06": -4.26, "HISS": -4.49, "r²SCAN": -4.26}, "from H₂O, giving off 1/2 H₂": {"HSE06": -1.64, "HISS": -1.73, "r²SCAN": -1.78}}, "effect on the gap of Si": {"bare, it has a deep level in the gap; with the passivant, it is neutral across the gap": ["HSE06", "HISS", "r²SCAN"]}, "lowest_held_charges_as_the_Fermi_level_rises_through_that_gap": {"bare": {"HSE06": ["0", "−1"], "HISS": ["+1", "0", "−1"], "TASK": ["0", "−1"], "r²SCAN": ["0", "−1"]}, "passivated": {"HSE06": ["0"], "HISS": ["0"], "r²SCAN": ["0"]}}, "charge_transition_levels_eV": {"bare": {"+1/0": {"HSE06": -0.08, "HISS": 0.03, "TASK": -0.47, "r²SCAN": -0.33}, "0/−1": {"HSE06": 0.82, "HISS": 1.16, "TASK": 0.53, "r²SCAN": 0.56}}, "passivated": "No deep level was found."}, "agreement_of_the_functionals": {"spread_of_the_binding_energy_at_mid-gap": "0.07 eV, or 2% of HSE06's binding energy", "all_give_the_reaction_with_the_elements_one_sign": true, "all_give_one_effect_on_the_gap": true}, "bare_at_mid-gap_in_HSE06": [{"charge": "0", "net_spin_moment_mu_B": 1, "atoms": [{"atom": "Si124", "bonds_angstrom": {"Si118": 2.326, "Si113": 2.342, "Si127": 2.378}, "bond_angles_degrees": [102.5, 109.3, 110.7], "iao_charge": -0.03, "iao_charge_in_the_clean_stack": 0.07}], "largest_move_of_a_host_atom_angstrom": {"within 5 Å": 0.06, "beyond": 0.01}, "hirshfeld_spins": {"Si124": 0.58}, "hyperfine_couplings_MHz": [{"atom": "Si124", "isotope": "Si-29", "isotropic": -311.6, "principal_values": [-449.4, -243.3, -242.0]}, {"atom": "Si108", "isotope": "Si-29", "isotropic": -39.0, "principal_values": [-47.6, -35.1, -34.2]}, {"atom": "Si103", "isotope": "Si-29", "isotropic": -30.9, "principal_values": [-37.3, -28.4, -27.0]}, {"atom": "Si127", "isotope": "Si-29", "isotropic": -10.2, "principal_values": [-18.8, -6.7, -5.0]}], "localised_orbitals": [{"eV": -0.37, "spin": "up", "filling": 1.0, "share_on_the_near_atoms": 0.47, "largest_shares": {"Si124": 0.22, "Si103": 0.04, "Si113": 0.04, "Si118": 0.04}}, {"eV": 1.16, "spin": "down", "filling": 0.0, "share_on_the_near_atoms": 0.72, "largest_shares": {"Si124": 0.4}}], "included_correction_for_periodic_images_eV": 0.0}], "passivated_in_HSE06": [{"charge": "0", "net_spin_moment_mu_B": 0, "atoms": [{"atom": "O263", "bonds_angstrom": {"H264": 0.965, "Si124": 1.635}, "bond_angles_degrees": [124.6], "iao_charge": -0.83}, {"atom": "H264", "bonds_angstrom": {"O263": 0.965}, "iao_charge": 0.4}, {"atom": "Si124", "bonds_angstrom": {"O263": 1.635, "Si113": 2.348, "Si118": 2.36, "Si127": 2.413}, "bond_angles_degrees": [99.2, 105.1, 107.3, 108.4, 115.4, 120.8], "iao_charge": 0.59, "iao_charge_in_the_clean_stack": 0.07}], "new_bonds_angstrom": {"Si124–O263": 1.63, "O263–H264": 0.96}, "largest_move_of_a_host_atom_angstrom": {"within 5 Å": 0.07, "beyond": 0.02}, "included_correction_for_periodic_images_eV": 0.0, "near_atoms_angstrom": {"O263": [-0.35, 0.06, 0.27], "H264": [0.23, 0.48, 0.91], "Si124": [0.12, -0.54, -1.18], "O218": [1.35, 1.45, 2.03], "Si118": [1.81, 0.54, -2.43], "O228": [2.63, -0.72, 1.45], "Si113": [-1.83, -0.61, -2.48], "Si127": [1.04, -2.77, -1.13], "Si174": [2.85, 0.87, 1.68], "N138": [1.62, -3.19, 0.53], "O234": [-1.34, 3.35, 0.39], "O212": [-3.26, -1.86, 0.16], "O240": [3.49, 1.38, 0.28], "Si123": [-3.71, -0.92, -1.1], "Si129": [3.79, 0.58, -1.16], "Si180": [0.98, 2.9, 2.72], "O255": [-0.62, 3.08, 2.83], "O223": [1.59, 4.0, 1.73], "Si103": [-1.31, -2.46, -3.8], "Si116": [-0.62, -4.12, -2.27], "Si108": [2.36, -1.16, -3.95]}}], "hydrogen's_vibrations_in_r²SCAN": {"charge": "0", "stretches_with_only_that_bond's_atoms_moving_per_cm": [{"bond": "O263–H264", "length_angstrom": 0.968, "with_H": {"harmonic": 3649, "anharmonic_fundamental": 3414}, "with_D": {"harmonic": 2656, "anharmonic_fundamental": 2532}}]}, "run_times": ["r²SCAN relaxation in our DFT code, 14 runs (261 to 263 atoms): 54 to 632 s each on 16 vCPUs (AMD EPYC, Intel Xeon).", "search of the defect's forms with the learned potential PET-MAD, 3 runs (261 to 263 atoms): 178 to 615 s each on 16 vCPUs (AMD EPYC, Intel Xeon).", "r²SCAN single point with a search for lower states in our DFT code, 5 runs (261 to 263 atoms): 115 to 576 s each on 16 vCPUs (AMD EPYC).", "r²SCAN rough single points on the proposed forms in our DFT code, 3 runs (261 to 263 atoms): 58 to 135 s each on 16 vCPUs (AMD EPYC, Intel Xeon).", "HSE06 relaxation in our DFT code, 4 runs (261 to 262 atoms): 18 to 24 s each on one H200.", "HSE06 single point with a search for lower states in our DFT code, 4 runs (261 to 262 atoms): 33 to 38 s each on one H200.", "HISS single point with a search for lower states in our DFT code, 4 runs (261 to 262 atoms): 50 to 76 s each on one H200.", "TASK single point with a search for lower states in our DFT code, 4 runs (261 to 262 atoms): 108 to 199 s each on 16 vCPUs (AMD EPYC).", "relaxations with a learned potential, and not DFT, 2 runs (263 atoms): 9 to 14 s each on one shared H100.", "HSE06 relaxation in our DFT code (263 atoms): 376 s on 16 vCPUs (AMD EPYC).", "HSE06 single point with a search for lower states in our DFT code (263 atoms): 885 s on 32 vCPUs (AMD EPYC).", "HISS single point with a search for lower states in our DFT code (263 atoms): 88 s on one H100.", "r²SCAN displacements of hydrogen in our DFT code (263 atoms): 510 s on 16 vCPUs (AMD EPYC 9755)."]}